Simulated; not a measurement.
{"property": "core-level binding energies and their shifts (XPS)", "surface": "bare Si₀.₅Ge₀.₅(100), with buckled dimers (p(2×2))", "species": "O2 (oxygen), adsorbed whole. 1 of its O is bonded to 1 Si of the surface; 1 of its O is bonded to 1 Ge of the surface.", "structure_from": "r²SCAN+rVV10 in our DFT code relaxed it, after a search with a learned potential. It's the lowest structure found in which the adsorbate stays whole, but the search also met a lower product of a reaction. In that functional it lies at -2.37 eV from the clean slab and the free adsorbate.", "series": ["Core levels after adsorption of light diatomic gases on bare Si₀.₅Ge₀.₅(100), with buckled dimers (p(2×2)), changing the molecule", "Core levels after adsorption of oxidants on bare Si₀.₅Ge₀.₅(100), with buckled dimers (p(2×2)), changing the oxidant", "Core levels after adsorption of O2 on the bare (100) faces of group IV, changing the crystal", "Core levels after adsorption of O2 on Si₀.₅Ge₀.₅(100), changing how the surface is ended"], "slab": "The slab was cut from the bulk crystal, with 7 atomic layers and an H-capped back. The lowest 2 layers and their H are held. Here its cell has 28 Si, 28 Ge, 16 H and 2 O in all, on 1.22 nm², which makes 0.82 of the added species per nm². The alloy is one random arrangement, with each layer half Ge and every dimer Si–Ge, whereas Ge gathers at a real face.", "definition": "A binding energy is the energy that takes one electron out of that atom's core shell, with the other electrons relaxed and the nuclei held, as in the main line of an X-ray photoelectron spectrum (XPS). It counts from the clean face's vacuum level, with the substrate's own lines held where they are on the clean face, as spectra are aligned in practice. A measured spectrum counts from the sample's Fermi level, and so lies several eV lower, so it's the distances between the lines here, the substrate's included, that compare with one. A shift is this line less the other, so that a positive one is a higher binding energy. Its initial-state part is the change in the depth of the shell's Kohn–Sham level without a hole, and its final-state part is the rest, which is negative where the hole is better screened. Satellites, multiplets and vibrations are left out.", "method": "Plane-wave PAW DFT in VASP 6.6.1, in r²SCAN, HSE06 and PBEsol, all on that one structure, with a cutoff of 450 eV, real-space projectors, Gaussian smearing of 0.05 eV, a shifted 2×2 mesh, and the Coulomb kernel cut off across the vacuum. The PAW files are Si_GW, Ge_d, H and O. Each energy is the difference of two self-consistent total energies, with and without the hole (ΔSCF). The hole is spherical and has no spin, and the rest of the core is frozen. The runs have no spin. The electron leaves the slab. Our own classical correction turns the thin slab, with a hole in every cell, into a thick solid with one hole. It treats the hole as a charge in a layered dielectric (after Komsa and Pasquarello, Phys. Rev. Lett. 110, 095505, 2013), whose permittivity is the slab's own answer to a field in r²SCAN. With a hole the bands' fillings are held, with few or no empty bands, so VASP's warnings of too few bands and of their order are expected. The energy is minimised until a step gains under 3 meV, or for at most 16 steps (twice, if those still gain over 30), in PBEsol from the ground state's orbitals, and then in each other functional from the last one's. That aims at the state which grows out of the ground state, though where the hole pulls an empty level down, electrons can drift into it. Ge's 3d shell is in the valence, so a hole in its 3p shell stands in for one in 3d. HSE06 took one point of that mesh, plus r²SCAN's change from there to the whole mesh. Charges are Bader's, from critic2, and count the hole's own. They're only a rough guide to a shift, since a hole makes its atom's basin swell, and the border between two atoms of one element moves easily. So a species' gain of Bader electrons overstates what the hole draws from the slab, most of all where its atom is bonded to the surface. A bond here is a distance within about 0.4 Å of the sum of two covalent radii.", "scale": "The calculation gives only differences, so each functional is made to match one measured line of each element, which no shift depends on: O 1s at 539.9 eV in H2O gas (as given by Ozaki et al., 2016); Si 2p3/2 at 107.1 eV in SiH4 gas (our estimate from the 107.3 eV that Ozaki et al., 2016 give for Si 2p, which we take for the doublet's centre); Ge 3d5/2 at 36.85 eV in GeH4 gas (our estimate from the unresolved doublet's 36.9 eV in Perry and Jolly, 1973, on a later calibration).", "known_errors": "Our lab check was on bare and ended faces of Si, Ge, diamond and SiC, small organic molecules on Si and Ge, and bare III–V faces. r²SCAN missed 31 measured shifts between two lines of one element in one sample by 0.12 eV on average, or 25% of their mean size (HSE06 by 0.12 eV and PBEsol by 0.14 eV), and by 0.6 at most, and had the right sign in 24 of the 25 of 0.2 eV or more. It missed 6 distances between lines of unlike elements by 0.17 eV on average, or 0.06% (HSE06 by 0.16 eV and PBEsol by 0.24 eV), and by 0.3 at most. In a change of those from one species or surface to another it missed by 0.23 eV, or 25% of the changes' mean size. That met our own marks. On the molecules by which we chose the PAW files, r²SCAN's shifts differed on average from those of all-electron PySCF, whose whole core relaxes, by 0.03 eV for O (2%; 8 molecules; 0.05 eV in the final-state part alone), 0.18 eV for Si (7%; 6 molecules; 0.11 eV in the final-state part alone) and 0.04 eV for Ge (1%; 5 molecules; 0.10 eV in the final-state part alone). In tests on a few insulators and semiconductors, a line moved by 0.03 eV on average and 0.16 at most with the holes twice as far apart, at the same coverage (21 holes, in PBEsol); by 0.03 eV on average and 0.10 at most with a thicker slab (9 holes, in PBEsol); by 0.01 eV on average and 0.08 at most with a finer k-mesh (15 holes, in PBEsol); by 0.03 eV on average and 0.13 at most with a cutoff of 600 eV and exact projectors (9 holes, in r²SCAN). Between our thin slabs of one compound, the distance of the substrate's own lines from each other varies by up to about 0.4 eV (0.7 in SrTiO₃). No shift of a surface species from a free molecule was checked against measurements, and such a one also has the error of the face's vacuum level. The lines are for this coverage, and include the field of the species in the other cells. In three PBEsol tests outside metals, a quarter of the coverage moved a line by 0.14 to 0.37 eV, or 14 to 27% of the species' change to the vacuum level. A line also depends on its structure: bonds 0.02 Å shorter moved one molecule's Hf 4f by 0.22 eV.", "substrate": {"about": "Its own lines are of a hole on one atom near the clean slab's middle, which is only 4 Å under its outermost atoms, moved by their initial-state shifts to the mean of that element's atoms there.", "binding_energy_eV": {"Si 2p3/2": {"r²SCAN": 104.21, "HSE06": 104.23, "PBEsol": 104.29}, "Ge 3d5/2": {"r²SCAN": 33.92, "HSE06": 33.94, "PBEsol": 33.93}}, "standard_deviation_of_those_atoms'_levels_in_r²SCAN_eV": {"Si": 0.13, "Ge": 0.08}, "electronic_permittivity_in_the_slab's_middle_in_r²SCAN": 14.6, "change_of_the_vacuum_level_from_the_clean_face's_in_r²SCAN_eV": 0.44}, "lines": [{"line": "O 1s", "atom": "O1", "which_is": "O in O2, bonded to O, and to Si of the surface", "atoms_like_it_with_itself": 1, "bond_lengths_ang": {"O": [1.49], "surface Si": [1.71]}, "height_over_the_clean_face's_outermost_heavy_atom_ang": 1.1, "doubt": "Its energy was slow to settle, probably as electrons drifted into a level that the hole pulls down. So every functional's value may include some or all of that transfer, and a measured line may be split, or lie higher. ", "binding_energy_eV": {"r²SCAN": 536.39, "HSE06": 536.37, "PBEsol": 536.52}, "shifts": [{"from": "free H2O's O bonded to 2 H", "eV": {"r²SCAN": -3.51, "HSE06": -3.53, "PBEsol": -3.38}, "initial-state_part_in_r²SCAN_eV": 1.22, "final-state_part_in_r²SCAN_eV": -4.73}], "in_r²SCAN": {"bader_charge_without_and_with_the_hole_e": [-0.83, -0.5], "species'_gain_of_bader_electrons_with_the_hole": 0.47, "correction_for_the_hole's_images_already_included_eV": 2.34}}, {"line": "O 1s", "atom": "O2", "which_is": "O in O2, bonded to O, and to Ge of the surface", "atoms_like_it_with_itself": 1, "bond_lengths_ang": {"O": [1.49], "surface Ge": [1.88]}, "height_over_the_clean_face's_outermost_heavy_atom_ang": 1.2, "doubt": "Its energy was slow to settle, probably as electrons drifted into a level that the hole pulls down. So every functional's value may include some or all of that transfer, and a measured line may be split, or lie higher. ", "binding_energy_eV": {"r²SCAN": 535.96, "HSE06": 536.0, "PBEsol": 536.05}, "shifts": [{"from": "free H2O's O bonded to 2 H", "eV": {"r²SCAN": -3.94, "HSE06": -3.9, "PBEsol": -3.85}, "initial-state_part_in_r²SCAN_eV": 1.23, "final-state_part_in_r²SCAN_eV": -5.17}], "in_r²SCAN": {"bader_charge_without_and_with_the_hole_e": [-0.56, -0.36], "species'_gain_of_bader_electrons_with_the_hole": 0.58, "correction_for_the_hole's_images_already_included_eV": 2.32}}, {"line": "Si 2p3/2", "atom": "Si3", "which_is": "surface Si bonded to Si and 2 Ge, and to O of the species", "atoms_like_it_with_itself": 1, "bond_lengths_ang": {"Si": [2.36], "Ge": [2.36, 2.41], "species O": [1.71]}, "height_over_the_clean_face's_outermost_heavy_atom_ang": -0.6, "binding_energy_eV": {"r²SCAN": 104.55, "HSE06": 104.58, "PBEsol": 104.59}, "shifts": [{"from": "the substrate's own line", "eV": {"r²SCAN": 0.34, "HSE06": 0.36, "PBEsol": 0.3}, "initial-state_part_in_r²SCAN_eV": 0.12, "final-state_part_in_r²SCAN_eV": 0.22}], "in_r²SCAN": {"bader_charge_without_and_with_the_hole_e": [0.91, 0.1], "correction_for_the_hole's_images_already_included_eV": 2.17}}, {"line": "Ge 3d5/2", "atom": "Ge4", "which_is": "surface Ge bonded to Si and 2 Ge, and to O of the species", "atoms_like_it_with_itself": 1, "bond_lengths_ang": {"Si": [2.36], "Ge": [2.43, 2.45], "species O": [1.88]}, "height_over_the_clean_face's_outermost_heavy_atom_ang": -0.6, "binding_energy_eV": {"r²SCAN": 34.3, "HSE06": 34.37, "PBEsol": 34.27}, "shifts": [{"from": "the substrate's own line", "eV": {"r²SCAN": 0.38, "HSE06": 0.43, "PBEsol": 0.35}, "initial-state_part_in_r²SCAN_eV": 0.26, "final-state_part_in_r²SCAN_eV": 0.12}], "in_r²SCAN": {"bader_charge_without_and_with_the_hole_e": [0.41, 0.09], "correction_for_the_hole's_images_already_included_eV": 2.18}}], "agreement_of_the_functionals": {"shifts_whose_sign_they_agree_on": 4, "shifts_whose_sign_they_disagree_on": 0, "their_mean_span": "0.10 eV, or 5% of the shifts' mean size"}, "clean_face's_top_atoms'_binding_energies_in_r²SCAN_eV": ["Ge bonded to Si and 2 Ge, 0.0 Å deep: 33.40", "Si bonded to 3 Ge, 0.9 Å deep: 104.36", "Ge bonded to 2 Si and Ge, 0.0 Å deep: 33.38", "Ge bonded to 3 Si, 0.1 Å deep: 33.32", "Si bonded to Si and 2 Ge, 0.9 Å deep: 104.31", "Si bonded to 2 Si and Ge, 0.9 Å deep: 104.28", "Ge bonded to Si and 3 Ge, 1.5 Å deep: 33.81", "Si bonded to Si and 3 Ge, 1.6 Å deep: 104.17"], "structure": {"about": "In Å, with z along the outward normal. The atoms with lines are numbered, and the rest of the species and the slab's nearest atoms follow.", "cell_ang": [[11.067, 0.0, 0.0], [0.0, 11.067, 0.0], [0.0, 0.0, 21.0]], "atoms": ["O1 0.00 0.00 0.00", "O2 0.95 -1.13 0.11", "Si3 -0.36 0.17 -1.66", "Ge4 1.31 -1.49 -1.70", "Si 0.64 2.01 -2.73", "Ge -2.28 -0.94 -2.59", "Ge 0.50 -3.58 -2.65", "Ge 3.35 -0.68 -2.78", "Si 1.86 0.63 -4.24", "Ge -0.89 -2.16 -4.22"]}, "run_times": ["the ground state of a slab in VASP, in PBEsol and then r²SCAN, with its answer to a field (74 atoms): 695 s on 16 vCPUs (AMD EPYC).", "the ground state of a slab in VASP, in PBEsol and then r²SCAN and then HSE06 (74 atoms): 874 s on 16 vCPUs (AMD EPYC).", "a core hole of a slab in VASP, in PBEsol and then r²SCAN, 4 runs (74 atoms): 333 to 629 s each on 16 vCPUs (AMD EPYC, Intel Xeon).", "a core hole of a slab in VASP, in PBEsol and then r²SCAN and then HSE06, 4 runs (74 atoms): 834 to 1,159 s each on 16 vCPUs (AMD EPYC, Intel Xeon)."]}